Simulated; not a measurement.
{"material": "amorphous SiO₂/largely crystalline HfO₂ with an oxide layer of 50% Dy and 50% La", "family": "dipole layers between amorphous silica and largely crystalline hafnia", "design": {"dopant": "La", "codopant": "Dy", "share": 50}, "added_cations_1e14_per_cm2": {"Dy": 3.63, "La": 3.63}, "method": "Learned potentials made this structure. NEP89 quenched the two films, and PET-MAD relaxed them, and then, with every mass set to 25 u, melted the middle of the stack at 5000 K, held it at 3200 K for 4.5 ps, cooled it to 1400 K in 9 ps and then to 100 K, and relaxed it. r²SCAN in our DFT code at 500 eV (PAW, Γ point, dipole correction) then relaxed it for up to 12 steps, towards 0.12 eV/Å. Atoms tagged 0 stayed where the potentials put them, and those tagged 2 moved as one body. The undoped stacks' and crystalline oxides' values were calculated beforehand in our DFT code, with the same PAW files. A threshold shift is the vacuum step of a blank, which is the same stack with a layer of HfO₂, less this stack's. The learned potential is poor for open 4f shells, so it melted Y in place of Dy, and only the DFT relaxation tells the two apart. There Dy is trivalent, with its 4f electrons held in the core, so their levels are left out of the gap.", "check_against_measurements": "This method missed its check: for six elements, differences between mean shifts were 0.32 V off, where 0.25 was allowed and predicting no change gives 0.44. That supports a large change's direction, and not its size. The other quantities are unchecked. Measured with Dy alone, in other stacks: about −0.25 V from a 1 nm cap, of which an unknown share reached the interface (Van Elshocht et al., Journal of Vacuum Science and Technology B 27, 209, 2009).", "limits": "There is no silicon channel, gate metal or fixed charge, and the layer was put at the interface by hand. The potentials have no explicit long-range electrostatics. PET-MAD's energies favour large dipoles more than r²SCAN's do, so it probably exaggerates differences between layers. The slab's free faces can set its gap. The melt's height is fixed by an assumed volume for each oxide, which the added thickness mostly repeats.", "note": "This is one small glass. Its step scatters from glass to glass by 0.6 to 1.2 V, depending on the layer, so only the mean of many is a prediction. A state's shares are as our DFT code divides it among the atoms, and another division would give other shares.", "caution": "Some of these results are doubtful; see the notes after them.", "zero_of_the_shifts": "The blank only adds HfO₂ to HfO₂, which should shift nothing, yet its vacuum step lies 0.26 ± 0.05 V from that of the stack with no layer, for an unknown cause. So the zero of these shifts is unsure by about that much, and those from the blank were mostly more negative than the measured ones.", "threshold_shift_of_all_cells_V": {"mean": -0.479, "standard_error": 0.073, "cells": 128, "mean_from_the_stack_with_no_layer": -0.215}, "r2SCAN": {"vacuum_step_hafnia_less_silica_eV": -1.493, "slab_gap_eV": 4.272, "highest_filled_state_shares": {"Si": 0.01, "O": 0.9, "Hf": 0.01, "La": 0.07, "Dy": 0.02}, "lowest_empty_state_shares": {"Si": 0.0, "O": 0.39, "Hf": 0.61, "La": 0.0, "Dy": 0.0}, "threshold_shift_V": 0.101, "largest_force_left_eV_per_angstrom": 0.07, "dopants": {"Dy": {"effective_coordination_number": 5.51, "oxygen_bond_angstrom": 2.256, "share_of_its_oxygens_on_Si": 0.6, "share_of_its_oxygens_on_Hf": 0.4}, "La": {"effective_coordination_number": 4.2, "oxygen_bond_angstrom": 2.343, "share_of_its_oxygens_on_Si": 0.47, "share_of_its_oxygens_on_Hf": 0.53}}, "Si_O_Si_bridges": 41, "oxygens_on_one_Si": 14, "O_O_bonds": 0}, "structure_from_the_learned_potentials": {"cell_angstrom": [10.5, 10.5, 29.0], "elements": "Si O O O O O O O O O Si Si O Si O O O O O Si O O Si Si Si O O Si O O O O O Si Si Si Si O O O Si O Si O O Si O Si O O O O O O O Si Si O O Si O Si Si O O Si O O O O O Si Hf Hf O Hf Hf O O O Hf O Hf O O O O O O O O O O O Hf Hf O O O O O O O O O O O Hf O O O Hf O Hf Hf O Hf O O Hf O Hf Hf O O Hf O O Hf O O Hf Hf O Hf O O O Hf O Hf O O Hf La O O O Dy O O O Dy O La Dy O O O O La La Dy O", "tags": "01001000000011111010000110011010001111010101011010101011001001100001111011121212221222222221112211222112122112121211121212221112211121211112122111111111111111111111", "positions_angstrom": [[1.001, 0.464, 6.098], [0.582, 9.271, 10.068], [0.733, 9.462, 5.471], [10.414, 1.648, 5.756], [1.484, 1.547, 13.315], [9.079, 9.995, 8.435], [3.467, 5.588, 7.31], [7.79, 6.24, 5.11], [2.524, 7.428, 5.484], [0.857, 7.606, 7.422], [3.625, 1.691, 6.561], [9.263, 5.832, 5.692], [9.562, 2.311, 14.701], [4.229, 9.524, 11.616], [6.553, 1.328, 12.023], [5.667, 3.775, 11.446], [4.57, 5.678, 13.769], [1.061, 4.887, 7.659], [0.279, 8.918, 12.808], [0.24, 6.236, 8.052], [2.949, 3.075, 7.048], [9.174, 3.035, 7.789], [0.988, 7.881, 5.82], [8.174, 5.323, 11.266], [0.577, 5.92, 11.123], [4.939, 6.402, 5.161], [7.831, 2.153, 5.732], [0.75, 2.141, 14.676], [0.193, 6.221, 9.611], [4.55, 7.909, 7.242], [4.922, 1.883, 9.952], [6.599, 3.22, 7.789], [0.977, 0.293, 7.703], [2.572, 4.368, 7.922], [6.199, 2.413, 10.86], [0.072, 0.011, 9.055], [1.192, 8.73, 11.465], [7.344, 8.934, 10.28], [10.41, 6.859, 5.1], [5.222, 8.282, 11.85], [3.802, 6.824, 6.277], [7.564, 2.355, 9.97], [9.294, 2.764, 6.166], [8.165, 4.751, 9.722], [5.089, 1.95, 5.894], [6.347, 7.735, 10.809], [2.7, 3.997, 9.47], [7.906, 3.385, 8.766], [1.005, 4.497, 11.742], [3.947, 0.714, 7.795], [4.507, 0.041, 12.891], [9.305, 6.053, 7.316], [0.291, 1.324, 9.963], [6.349, 5.993, 7.272], [9.566, 6.099, 11.75], [5.883, 0.885, 13.428], [7.565, 9.588, 8.765], [6.233, 4.165, 5.335], [2.62, 9.454, 11.818], [6.339, 5.727, 5.665], [6.504, 0.295, 8.54], [4.972, 0.563, 9.018], [0.572, 8.097, 14.247], [2.498, 0.951, 5.65], [7.126, 8.416, 7.746], [6.422, 2.822, 6.202], [9.533, 4.225, 5.44], [1.574, 7.148, 11.463], [5.583, 7.141, 9.525], [1.286, 3.669, 14.78], [4.433, 9.939, 10.067], [5.906, 7.376, 7.977], [1.671, 3.122, 19.791], [8.972, 3.01, 19.734], [9.6, 1.994, 17.826], [8.838, 7.113, 23.472], [5.26, 8.077, 19.77], [1.834, 8.367, 21.887], [3.548, 6.895, 20.016], [1.837, 0.392, 22.082], [3.586, 9.779, 22.371], [5.336, 8.367, 21.889], [7.056, 5.705, 18.667], [0.09, 5.963, 23.895], [3.586, 3.156, 23.842], [8.837, 5.64, 22.085], [0.087, 8.403, 23.844], [5.335, 3.117, 21.886], [7.083, 3.155, 23.841], [7.086, 8.406, 23.847], [3.588, 0.716, 23.896], [7.066, 7.037, 20.153], [3.636, 3.971, 20.105], [8.816, 9.871, 18.17], [3.587, 4.528, 22.371], [0.087, 9.778, 22.373], [0.04, 9.596, 20.195], [7.179, 1.374, 16.8], [0.087, 3.155, 23.84], [7.086, 0.716, 23.9], [1.837, 3.118, 21.886], [5.625, 4.117, 18.257], [3.814, 0.632, 16.286], [3.587, 5.965, 23.898], [1.734, 9.502, 18.145], [8.836, 8.367, 21.889], [5.339, 0.392, 22.081], [0.242, 0.432, 18.64], [6.806, 3.808, 15.609], [5.336, 5.642, 22.082], [0.002, 4.298, 20.25], [7.086, 9.778, 22.375], [7.148, 4.31, 20.286], [1.838, 7.112, 23.469], [5.554, 2.98, 19.846], [7.281, 1.785, 19.782], [6.906, 0.268, 18.504], [8.836, 0.391, 22.086], [6.894, 10.482, 14.254], [5.337, 1.863, 23.469], [7.081, 9.546, 20.198], [8.836, 1.864, 23.471], [5.336, 7.113, 23.471], [7.085, 5.966, 23.895], [3.586, 9.515, 20.124], [3.53, 0.047, 18.174], [8.465, 7.033, 18.048], [0.087, 0.716, 23.896], [1.838, 1.865, 23.469], [9.41, 4.85, 15.755], [0.099, 7.149, 19.589], [1.892, 8.054, 19.638], [7.085, 4.529, 22.371], [8.544, 4.289, 18.151], [0.088, 4.529, 22.37], [8.099, 4.307, 12.532], [5.336, 6.665, 18.22], [0.054, 1.754, 20.142], [8.823, 8.256, 19.68], [1.839, 5.643, 22.079], [8.507, 3.207, 16.385], [3.583, 8.406, 23.841], [8.836, 3.117, 21.887], [3.588, 5.394, 18.339], [8.804, 10.442, 15.472], [7.086, 6.503, 11.528], [2.145, 1.473, 18.714], [2.283, 6.865, 17.779], [5.098, 2.64, 16.433], [9.949, 8.532, 15.304], [2.104, 8.47, 14.691], [5.204, 2.166, 14.172], [6.039, 4.258, 13.502], [0.61, 6.486, 14.097], [2.87, 5.864, 14.922], [10.03, 4.661, 13.71], [0.941, 0.89, 15.715], [4.981, 1.494, 18.618], [5.363, 9.441, 18.183], [3.799, 4.499, 16.53], [1.988, 2.496, 10.913], [0.034, 5.91, 17.551], [2.696, 0.028, 14.529], [1.748, 4.373, 18.296]]}, "structure_after_r2SCAN": {"cell_angstrom": [10.5, 10.5, 29.0], "elements": "Si O O O O O O O O O Si Si O Si O O O O O Si O O Si Si Si O O Si O O O O O Si Si Si Si O O O Si O Si O O Si O Si O O O O O O O Si Si O O Si O Si Si O O Si O O O O O Si Hf Hf O Hf Hf O O O Hf O Hf O O O O O O O O O O O Hf Hf O O O O O O O O O O O Hf O O O Hf O Hf Hf O Hf O O Hf O Hf Hf O O Hf O O Hf O O Hf Hf O Hf O O O Hf O Hf O O Hf La O O O Dy O O O Dy O La Dy O O O O La La Dy O", "tags": "01001000000011111010000110011010001111010101011010101011001001100001111011121212221222222221112211222112122112121211121212221112211121211112122111111111111111111111", "positions_angstrom": [[1.001, 0.464, 6.098], [0.58, 9.308, 10.029], [0.733, 9.462, 5.471], [10.414, 1.648, 5.756], [1.33, 1.727, 13.374], [9.079, 9.995, 8.435], [3.467, 5.588, 7.31], [7.79, 6.24, 5.11], [2.524, 7.428, 5.484], [0.857, 7.606, 7.422], [3.625, 1.691, 6.561], [9.263, 5.832, 5.692], [9.44, 2.593, 14.707], [4.191, 9.633, 11.632], [6.494, 1.424, 12.017], [5.776, 3.905, 11.261], [4.335, 5.74, 13.405], [1.061, 4.887, 7.659], [0.194, 9.108, 12.746], [0.24, 6.236, 8.052], [2.949, 3.075, 7.048], [9.174, 3.035, 7.789], [0.988, 7.881, 5.82], [8.11, 5.371, 11.218], [0.509, 6.041, 11.132], [4.939, 6.402, 5.161], [7.831, 2.153, 5.732], [0.617, 2.388, 14.723], [0.206, 6.281, 9.604], [4.55, 7.909, 7.242], [4.95, 1.937, 9.904], [6.599, 3.22, 7.789], [0.977, 0.293, 7.703], [2.572, 4.368, 7.922], [6.221, 2.47, 10.8], [0.055, 0.037, 9.037], [1.153, 8.837, 11.453], [7.339, 8.945, 10.285], [10.41, 6.859, 5.1], [5.204, 8.401, 11.879], [3.802, 6.824, 6.277], [7.615, 2.34, 9.96], [9.294, 2.764, 6.166], [8.15, 4.78, 9.686], [5.089, 1.95, 5.894], [6.296, 7.793, 10.824], [2.68, 3.993, 9.469], [7.906, 3.385, 8.766], [0.938, 4.636, 11.782], [3.947, 0.714, 7.795], [4.402, 0.197, 12.89], [9.305, 6.053, 7.316], [0.224, 1.354, 9.943], [6.349, 5.993, 7.272], [9.474, 6.226, 11.688], [5.757, 1.078, 13.413], [7.565, 9.588, 8.765], [6.233, 4.165, 5.335], [2.58, 9.551, 11.802], [6.339, 5.727, 5.665], [6.504, 0.295, 8.54], [4.978, 0.596, 9.013], [0.454, 8.343, 14.212], [2.498, 0.951, 5.65], [7.126, 8.416, 7.746], [6.422, 2.822, 6.202], [9.533, 4.225, 5.44], [1.508, 7.25, 11.514], [5.554, 7.19, 9.53], [1.186, 3.901, 14.777], [4.425, 10.002, 10.08], [5.906, 7.376, 7.977], [1.539, 3.622, 19.658], [8.85, 3.494, 19.624], [9.433, 2.443, 17.74], [8.706, 7.615, 23.34], [5.123, 8.545, 19.655], [1.703, 8.87, 21.756], [3.412, 7.382, 19.907], [1.706, 0.895, 21.95], [3.455, 10.282, 22.239], [5.205, 8.87, 21.758], [6.919, 6.183, 18.529], [-0.041, 6.466, 23.764], [3.455, 3.659, 23.711], [8.706, 6.143, 21.954], [-0.044, 8.905, 23.712], [5.204, 3.619, 21.754], [6.952, 3.658, 23.71], [6.955, 8.908, 23.715], [3.457, 1.219, 23.764], [6.94, 7.529, 20.014], [3.507, 4.48, 19.956], [8.663, 10.327, 18.035], [3.456, 5.03, 22.239], [-0.044, 10.28, 22.242], [-0.09, 10.088, 20.051], [7.018, 1.816, 16.697], [-0.044, 3.657, 23.709], [6.955, 1.218, 23.769], [1.706, 3.62, 21.754], [5.546, 4.558, 18.091], [3.7, 1.036, 16.19], [3.456, 6.468, 23.767], [1.633, 9.974, 18.031], [8.705, 8.87, 21.758], [5.208, 0.894, 21.95], [0.144, 0.927, 18.498], [6.653, 4.187, 15.451], [5.204, 6.144, 21.951], [-0.131, 4.789, 20.121], [6.955, 10.28, 22.244], [7.006, 4.821, 20.162], [1.707, 7.615, 23.338], [5.429, 3.487, 19.71], [7.145, 2.29, 19.669], [6.759, 0.757, 18.424], [8.705, 0.894, 21.955], [6.71, 10.685, 14.312], [5.206, 2.365, 23.338], [6.956, 10.04, 20.087], [8.705, 2.366, 23.339], [5.205, 7.615, 23.34], [6.954, 6.469, 23.764], [3.46, 10.002, 20.016], [3.407, 0.521, 18.097], [8.324, 7.508, 17.902], [-0.044, 1.218, 23.765], [1.707, 2.367, 23.338], [9.262, 5.201, 15.651], [-0.053, 7.635, 19.449], [1.744, 8.53, 19.515], [6.954, 5.031, 22.239], [8.392, 4.747, 18.033], [-0.043, 5.031, 22.239], [8.089, 4.361, 12.483], [5.187, 7.125, 18.107], [-0.06, 2.244, 20.01], [8.693, 8.736, 19.542], [1.708, 6.145, 21.948], [8.329, 3.6, 16.318], [3.452, 8.909, 23.71], [8.705, 3.62, 21.756], [3.42, 5.887, 18.205], [8.642, 10.727, 15.47], [6.994, 6.526, 11.544], [2.03, 1.959, 18.607], [2.121, 7.346, 17.695], [4.962, 3.061, 16.317], [9.866, 8.832, 15.277], [1.998, 8.696, 14.634], [5.106, 2.424, 14.055], [5.952, 4.463, 13.322], [0.44, 6.732, 14.098], [2.76, 6.095, 14.676], [9.928, 4.85, 13.673], [0.801, 1.171, 15.805], [4.849, 1.969, 18.518], [5.237, 9.91, 18.086], [3.694, 4.962, 16.418], [1.821, 2.599, 10.944], [-0.12, 6.416, 17.351], [2.566, 0.269, 14.543], [1.594, 4.844, 18.143]]}, "notes_on_the_results": {"known_limit": "Where our DFT code holds a lanthanide's 4f shell in the core, it uses pslibrary's PAW files with an added f projector. That projector was set by agreement with VASP, so a repeat in VASP isn't wholly independent. "}, "run_times": ["melt and quench of 2 cells with the learned potential PET-MAD, 64 runs (164 atoms): 2,774 to 5,912 s each on 4 vCPUs (AMD EPYC, Intel Xeon).", "r²SCAN relaxation in our DFT code, 128 runs (164 atoms): 111 to 2,070 s each on 16 vCPUs (AMD EPYC, Intel Xeon).", "HSE06 single point in our DFT code, 4 runs (164 atoms): 469 to 1,177 s each on 16 vCPUs (AMD EPYC, Intel Xeon)."]}